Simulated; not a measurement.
{"formula": "Ba2GdInTe5", "space_group": "Cmc2_1", "property": "relaxed structure and ground state", "method": {"name": "r²SCAN+rVV10", "program": "dft", "spin_orbit_shift_from": {"band gap": "r²SCAN+rVV10+SOC", "formation energy": "r²SCAN+rVV10+SOC"}, "in_general": "The crystal is relaxed with density functional theory in a plane-wave PAW code, using r²SCAN+rVV10, with spin. That is r²SCAN, a meta-GGA functional, with the nonlocal rVV10 term for dispersion forces. DFT starts from a learned potential's guess (PET-MAD or PET-OMat) where that lies near the starting structure, and from the starting structure too where the guess goes far. A few collinear magnetic orders are tried wherever a moment survives, and the relaxation keeps the starting symmetry unless such an order lowers it. All this is at 0 K, for perfectly ordered crystals, without zero-point energy, spin–orbit coupling or a Hubbard U.", "caveats": ["The edges weren't searched for, so the gap with spin–orbit coupling may be narrower."]}, "values": {"volume_Å3_per_atom": 36.41, "density_g_per_cm3": 6.0, "formation_energy_eV_per_atom": -1.562, "cohesive_energy_eV_per_atom": 4.22, "band_gap_eV": 1.05, "least_direct_gap_eV": 1.05, "formation_energy_with_spin_orbit_eV_per_atom": -1.556, "band_gap_with_spin_orbit_eV": 0.82, "magnetic_order": "antiferromagnetic", "net_spin_moment_μB_per_formula_unit": 0.0, "largest_atomic_spin_moment_μB": 7.02}, "structure": {"cell": {"a": 4.56, "b": 20.265, "c": 14.185}, "sites": [["Ba", "4a", 0, 0.1189, 0], ["Ba", "4a", 0, 0.1298, 0.3659], ["Gd", "4a", 0, 0.2085, 0.6645], ["In", "4a", 0, 0.4438, 0.2485], ["Te", "4a", 0, 0.048, 0.6315], ["Te", "4a", 0, 0.2925, 0.0196], ["Te", "4a", 0, 0.3102, 0.319], ["Te", "4a", 0, 0.3569, 0.6808], ["Te", "4a", 0, 0.4958, 0.9207]], "relaxed_in": "r²SCAN+rVV10", "starting_structure": "a measured one from the Crystallography Open Database", "before_relaxation": {"space_group": "Cmc2_1", "cell": {"a": 4.501, "b": 20.064, "c": 14.078}, "sites": [["Ba", "4a", 0, 0.1191, 0], ["Ba", "4a", 0, 0.1308, 0.3674], ["Gd", "4a", 0, 0.2091, 0.6648], ["In", "4a", 0, 0.4442, 0.2483], ["Te", "4a", 0, 0.0499, 0.631], ["Te", "4a", 0, 0.292, 0.0218], ["Te", "4a", 0, 0.3097, 0.3166], ["Te", "4a", 0, 0.3562, 0.6818], ["Te", "4a", 0, 0.4959, 0.9207]]}}, "measured": ["The calculation began from the structure of COD 4330903 (Yin et al., Inorganic Chemistry, 2012, doi:10.1021/ic301655e)."], "notes_on_the_results": {"notes": ["Relaxed Ba₂GdInTe₅: space group Cmc2_1, 18 atoms in the primitive cell, 36.41 Å³ per atom, 6.00 g/cm³", "Neighbours: Ba1 and Ba2 have 8 Te at 3.47 to 4.12 Å [more Te from 4.90 Å]. Gd has 6 Te at 3.01 to 3.29 Å [GdTe₆ octahedron, angles 84 to 96°]. In has 4 Te (1 at 2.73, 2 at 2.83 and 1 at 2.89 Å) [InTe₄, with angles of 96, 105, 108 and 120°]. Te1 has 2 In at 2.83 Å (108° apart), 1 Gd at 3.29 Å and 2 Ba at 3.86 and 4.12 Å. Te2 has 2 Gd at 3.07 Å (96° apart) and 3 Ba at 3.53 Å. Te3 has 1 In at 2.89 Å, 2 Gd at 3.18 Å and 3 Ba at 3.72 Å. Te4 has 1 Gd at 3.01 Å and 4 Ba (2 at 3.47 and 2 at 3.49 Å). Te5 has 1 In at 2.73 Å and 4 Ba (2 at 3.50 and 2 at 3.56 Å).", "Formation energy: −1.562 eV per atom, from bcc Ba (space group Im-3m), ferromagnetic hcp Gd (space group P6_3/mmc), fcc In (space group Fm-3m) and trigonal Te (space group P3_121).", "Magnetism: antiferromagnetic, with no net moment. Spins are opposed in all of the Gd–Gd pairs at 4.56 Å. The spins form (110) layers 1.9 to 2.6 Å apart, two up and two down. The moments within atomic spheres, whose radii are about 0.4 of each atom's shortest bond and so grow with it, are Gd ±7.02 μB.", "This is the lowest state found from seven collinear starts. On the structure relaxed from parallel spins, rougher runs with fewer k-points give the states these energies in meV per Gd, by the share of Gd–Gd pairs that are opposed: this order (all at 4.56 Å, half at 7.64 Å and half at 10.39 Å), −0.8; none at 4.56 Å, all at 7.64 Å and all at 10.39 Å, −0.3; none at 4.56 Å, all at 7.64 Å and none at 10.39 Å, −0.2; none at 4.56 Å, half at 7.64 Å and all at 10.39 Å, −0.2; parallel, 0. With the full k-points, and relaxed only where that promised a gain, this state lies 0.7 meV per Gd below parallel spins. Relaxing this order promised next to no gain, so its structure is the one to which the parallel start relaxed. The list leaves out further states, from −0.1 up.", "Band gap (r²SCAN+rVV10): 1.05 eV, direct. That is in the zone of the magnetic cell, which is twice as large as the crystal's primitive cell and folds its bands.", "Band gap in r²SCAN+rVV10, with spin–orbit coupling: 0.82 eV, against 1.05 eV without it. The edges weren't searched for, so the gap with it may be narrower.", "Spin moments in μB with the coupling (and without it, on the same k-mesh), given without their signs, and started from the ground state's own along c: Gd 6.99 (7.02). Orbital moments aren't counted.", "In r²SCAN+rVV10 the coupling raises the formation energy by 0.006 eV per atom, to −1.556."]}, "run_times": {"this_calculation": ["The learned potential PET-OMat, first guess at the structure, which DFT may not use (18 atoms): 18 s on 4 vCPUs (AMD EPYC).", "r²SCAN+rVV10 single point, 2 runs (18 atoms, 20 k-points, spin-polarised): 31 s (light settings) and 1.7 min on 4 vCPUs (AMD EPYC).", "r²SCAN+rVV10 single point, 10 runs (spin-polarised): from 13 s (18 atoms, 24 k-points, light settings) to 1.7 min (18 atoms, 80 k-points) on 16 vCPUs, summing to 5.9 min.", "r²SCAN+rVV10 relaxation, 5 runs (spin-polarised): from 42 s (18 atoms, 20 k-points, 7 steps) to 91 s (18 atoms, 80 k-points, 2 steps) on 16 vCPUs, summing to 5.7 min.", "r²SCAN+rVV10 single point with band energies, 2 runs (36 atoms, 40 k-points, spin-polarised): 1.7 min (bands at 5 k-points) and 3.3 min (bands at 28 k-points) on 16 vCPUs (AMD EPYC).", "r²SCAN+rVV10+SOC single point with band energies (36 atoms, 6 k-points, bands at 11 k-points): 31 min on 16 vCPUs (AMD EPYC).", "Together these used 13 vCPU-hours."]}}